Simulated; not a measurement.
{"formula": "CsHF2", "space_group": "I4/mcm", "property": "infrared spectrum", "method": {"name": "r²SCAN, from the harmonic vibrations at Γ and the Born charges", "program": "dft", "known_error": "In our tests of r²SCAN on 200 measured infrared and Raman lines of 41 crystals, half of the frequencies were within 1.6% and nine in ten within 7%, soft ones worst, but no intensity was compared with a measurement."}, "notes": ["Only a few kinds of bond are examined in naming a mode's motion, so it may also stretch others.", "The lines are at their harmonic, transverse frequencies. Stability away from Γ wasn't calculated. Intensities are areas, averaged over directions and for a mole of the formula as it's written. A relative one has the largest as 100, and is null where symmetry forbids the line. Brackets give the direction of the field that is absorbed. Only the main shares of the kinetic energy are given.", "The remaining notes are on the crystal's structure and ground state.", "The gap of a halide in r²SCAN is typically 25 to 35% too narrow, by our tests."], "caution": "Some of these results are doubtful; see the notes after them.", "values": {"infrared_active_lines": 6, "strongest_line_cm-1": 1343, "its_intensity_km_per_mol": 3623, "total_intensity_km_per_mol": 5216, "highest_polar_longitudinal_frequency_cm-1": 1602, "lines": [{"frequency_cm-1": 46, "symmetry": "Eg", "relative_intensity": null, "raman_active": true, "kinetic_energy": "Cs 82%, F 18%"}, {"frequency_cm-1": 76, "symmetry": "A2g", "relative_intensity": null, "raman_active": false, "kinetic_energy": "Cs 89%"}, {"frequency_cm-1": 90, "symmetry": "Eu (⊥ c)", "relative_intensity": 2, "raman_active": false, "kinetic_energy": "F 83%, Cs 16%", "motion": "shifts HF₂ groups"}, {"frequency_cm-1": 106, "symmetry": "Eg", "relative_intensity": null, "raman_active": true, "kinetic_energy": "F 82%, Cs 18%", "motion": "turns HF₂ groups"}, {"frequency_cm-1": 108, "symmetry": "B1u", "relative_intensity": null, "raman_active": false, "kinetic_energy": "F 97%", "motion": "shifts HF₂ groups"}, {"frequency_cm-1": 112, "symmetry": "A2u (∥ c)", "relative_intensity": 2, "raman_active": false, "kinetic_energy": "F 76%, Cs 23%", "motion": "shifts HF₂ groups"}, {"frequency_cm-1": 125, "symmetry": "B1g", "relative_intensity": null, "raman_active": true, "kinetic_energy": "F 100%", "motion": "turns HF₂ groups"}, {"frequency_cm-1": 133, "symmetry": "Eu (⊥ c)", "relative_intensity": 1, "raman_active": false, "kinetic_energy": "F 91%", "motion": "shifts HF₂ groups"}, {"frequency_cm-1": 138, "symmetry": "A2g", "relative_intensity": null, "raman_active": false, "kinetic_energy": "F 89%", "motion": "turns HF₂ groups"}, {"frequency_cm-1": 639, "symmetry": "A1g", "relative_intensity": null, "raman_active": true, "kinetic_energy": "F 100%", "motion": "stretches H–F symmetrically"}, {"frequency_cm-1": 643, "symmetry": "B2g", "relative_intensity": null, "raman_active": true, "kinetic_energy": "F 100%", "motion": "stretches H–F symmetrically"}, {"frequency_cm-1": 1219, "symmetry": "Eu (⊥ c)", "relative_intensity": 35, "raman_active": false, "kinetic_energy": "H 98%", "motion": "bends HF₂ groups"}, {"frequency_cm-1": 1247, "symmetry": "A2u (∥ c)", "relative_intensity": 3, "raman_active": false, "kinetic_energy": "H 98%", "motion": "bends HF₂ groups"}, {"frequency_cm-1": 1273, "symmetry": "B1u", "relative_intensity": null, "raman_active": false, "kinetic_energy": "H 97%", "motion": "bends HF₂ groups"}, {"frequency_cm-1": 1343, "symmetry": "Eu (⊥ c)", "relative_intensity": 100, "raman_active": false, "kinetic_energy": "H 98%", "motion": "stretches H–F antisymmetrically"}]}, "structure": {"cell": {"a": 6.116, "c": 7.815}, "sites": [["Cs", "4a", 0, 0, 0.25], ["H", "4d", 0, 0.5, 0], ["F", "8h", 0.1316, 0.6316, 0]], "relaxed_in": "r²SCAN", "starting_structure": "a calculated one from the Materials Project"}, "ground_state": {"method": "r²SCAN", "program": "dft", "energy_above_hull_meV_per_atom": 0, "magnetic_order": "none"}, "notes_on_the_results": {"notes": ["By symmetry, the optical modes are A1g + B1g + B2g + 2Eg, seen in Raman spectra alone; 2A2u + 4Eu, seen in infrared spectra alone; and 2A2g + 2B1u, seen in neither.", "The Born charges, as means over directions and each element's atoms, are 1.30 for Cs, 0.94 for H and −1.12 for F. A line's dipole needn't follow from the mean Born charges, since their principal values run from 0.31 to 2.17 for H and from −1.57 to −0.86 for F.", "A proton lies in a short hydrogen bond, which harmonic vibrations describe poorly."]}, "run_times": {"this_property": ["r²SCAN DFPT Γ-point phonons, permittivity and Born charges with their ground state (8 atoms, 75 k-points, further k-points of its own for the field's response): 32 s on 4 vCPUs (Intel Xeon)."]}}